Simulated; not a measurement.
{"material": "amorphous B₄₂C₄₁Si₁₀H₇ at 2.721 g/cm³", "nominal_atomic_percent": {"B": 42.0, "C": 41.0, "H": 7.0, "Si": 10.0}, "how_its_cells_were_made": "Learned potentials (NEPs) cooled 6 melts of about 104 atoms (starting temperature 3600 to 4000 K) at 8.1 to 32 K/ps, at the stated density. Of several coolings of each, the amorphous one of lowest energy was annealed by the learned potential PET-MAD. The amorphous ones were 6 from the NEP fitted to PBEsol. VASP, in r²SCAN+rVV10 without spin, then relaxed each glass's atoms at 0 K. Springs hindered gas molecules from forming while it was hot. The density is an input. So fast a quench leaves far more dangling bonds than a real film has, and the composition may really crystallise or unmix.", "cell": "Number 3 of 6. One cell's values scatter about the glass's.", "atoms_in_the_cell": {"B": 44, "C": 43, "H": 8, "Si": 10}, "structure": {"method": "A learned potential's quench, last relaxed in r²SCAN+rVV10 by our DFT code.", "cubic_cell_side_angstrom": 9.212, "positions_angstrom": {"B": [[2.32, 1.71, 0.47], [0.83, 8.68, 4.87], [2.3, 1.5, 2.41], [4.9, 3.71, 2.4], [4.87, 8.32, 2.97], [9.05, 1.32, 8.72], [3.19, 0.19, 1.58], [3.13, 7.26, 5.78], [7.7, 7.6, 5.91], [5.49, 7.39, 4.47], [0.27, 0.9, 4.02], [6.43, 0.87, 8.27], [4.76, 0.96, 6.33], [7.92, 8.29, 3.76], [0.69, 5.93, 0.28], [7.81, 8.07, 1.95], [6.89, 3.26, 3.07], [8.49, 1.34, 2.57], [6.97, 1.49, 4.96], [2.5, 8.83, 7.58], [4.9, 3.41, 5.25], [7.63, 5.53, 6.75], [3.02, 6.27, 8.33], [4.57, 1.94, 3.96], [5.19, 5.09, 0.01], [2.85, 4.73, 4.09], [1.72, 1.67, 6.81], [3.84, 0.8, 7.83], [8.35, 0.29, 6.8], [7.32, 4.09, 4.54], [5.18, 5.37, 3.27], [4.62, 2.81, 0.03], [0.29, 1.83, 5.89], [2.0, 2.76, 4.51], [8.87, 3.53, 1.14], [7.35, 5.78, 4.38], [8.74, 3.35, 3.78], [7.18, 3.17, 9.03], [1.21, 8.48, 0.18], [2.93, 3.8, 6.52], [2.82, 0.36, 4.89], [5.16, 5.32, 5.85], [0.59, 4.77, 5.5], [0.91, 8.45, 2.26]], "C": [[9.11, 8.25, 6.05], [4.34, 4.32, 3.98], [2.34, 2.86, 7.6], [6.65, 4.63, 9.03], [4.53, 6.48, 8.75], [7.89, 0.36, 8.31], [2.48, 7.25, 7.2], [4.45, 4.12, 0.97], [6.06, 2.09, 9.17], [7.04, 7.33, 4.53], [2.95, 0.68, 6.44], [5.4, 1.85, 5.28], [4.62, 6.83, 5.65], [7.74, 0.62, 3.86], [3.03, 1.61, 3.92], [4.4, 4.14, 6.55], [1.97, 2.81, 1.54], [0.35, 7.32, 8.95], [6.69, 4.93, 5.68], [7.38, 0.27, 2.32], [8.83, 4.91, 4.29], [8.25, 2.85, 2.37], [1.29, 0.71, 8.92], [0.86, 0.74, 2.52], [2.26, 8.13, 1.49], [4.71, 6.82, 2.85], [4.69, 9.1, 1.62], [5.53, 2.41, 2.82], [7.94, 1.63, 6.13], [9.05, 7.55, 2.82], [8.76, 2.87, 8.91], [0.01, 5.2, 6.88], [3.41, 2.15, 8.56], [9.06, 5.08, 1.24], [2.2, 5.48, 2.88], [6.64, 4.98, 3.0], [5.3, 0.13, 7.5], [7.12, 6.99, 7.22], [2.06, 4.25, 5.28], [6.97, 7.25, 1.0], [2.03, 5.3, 9.06], [0.52, 2.41, 4.5], [2.36, 8.07, 4.63]], "H": [[5.15, 8.79, 4.12], [7.59, 2.33, 6.89], [2.57, 7.2, 0.98], [7.31, 5.26, 8.44], [3.36, 8.94, 8.51], [0.46, 1.17, 1.57], [0.96, 2.98, 1.89], [4.98, 3.71, 7.37]], "Si": [[5.96, 1.2, 1.59], [7.85, 7.8, 8.7], [5.16, 7.41, 1.02], [0.89, 4.0, 8.12], [2.79, 7.15, 3.09], [2.69, 4.46, 1.32], [0.68, 6.96, 7.15], [0.36, 5.75, 2.86], [7.31, 5.48, 1.34], [5.35, 7.44, 7.29]]}}, "density": {"method": "It's an input.", "g_per_cm3": 2.72}, "pressure": {"method": "The static pressure at that density, in r²SCAN+rVV10 by our DFT code.", "known_error": "It was within 1.5 GPa of VASP's in 19 films. It depends on the quench, and isn't a prediction of a deposited film's stress.", "caution": "Some of these results are doubtful; see the notes after them.", "gpa": 10.8, "notes_on_the_results": {"caution": ["At this density the quenched network is strongly compressed, so the values below aren't those of a film that is free of stress."]}}, "thermal_conductivity": {"method": "Calculated by the harmonic theory of Allen and Feldman, in r²SCAN+rVV10 without spin, by our plane-wave PAW DFT code. That relaxed the cell's atoms again at its volume, to 0.003 eV/Å, and found its force constants by perturbation theory, at 500 eV and the k-point (¼, ¼, ¼). They were interpolated to 4×4×4 wavevectors, with the long-ranged forces of the Born charges. A mode's diffusivity sums its couplings to the others by the heat flux, and we gave that sum's delta function a Gaussian's standard deviation of 2.3 meV, which is four spacings of the lower half of the modes. The modes have Bose–Einstein statistics, and the structure is frozen at every temperature. Anharmonicity, the long free paths of sound waves, any electrons' heat and a film's interfaces are left out.", "known_error": "It failed its check, and can read far too low. For 17 films of silicon nitride, silicon and carbon at room temperature, it gave a median 0.7 of the measured value, and 0.4 to 1.0 for eight in ten. It told them apart no better than one constant does. Hydrogenated silicon came out at a third of the measured value, and a bulk diamond-like carbon at under a tenth. Three carbon films read 0.8 to 1.5 at room temperature, and 0.4 to 0.9 at 100 K.", "cautions": ["Some of these results are doubtful; see the notes after them."], "at_300_k_w_per_m_k": 1.66, "along_x_y_and_z_at_300_k_w_per_m_k": [1.98, 1.64, 1.36], "by_temperature_w_per_m_k": {"100 K": 0.473, "150 K": 0.847, "200 K": 1.18, "250 K": 1.45, "300 K": 1.66, "400 K": 1.96, "500 K": 2.15, "600 K": 2.27}, "notes_on_the_results": {"cautions": ["In this cell, halving or doubling the Gaussian changes the value at 100 K by 27%."]}}, "dielectric_response": {"method": "Perturbation theory in r²SCAN+rVV10 by our DFT code, on a shifted 2×2×2 mesh, with the ions' part from the harmonic modes at Γ. One soft mode can dominate that part in a cell.", "known_error": "These weren't checked against measurements, and defect levels in a quenched cell's gap can inflate them. In 16 cells the electronic constant was a median 7% above that of a method in VASP, and the static one 11%.", "electronic_dielectric_constant": 8.1, "static_dielectric_constant": 12.1, "mean_born_charges_e": {"B": 1.49, "C": -2.2, "H": -0.02, "Si": 2.92}}, "run_times": ["r²SCAN+rVV10 relaxation, perturbation theory with a field and Allen–Feldman sums in our DFT code (105 atoms): 339 s on 16 vCPUs (AMD EPYC)."]}